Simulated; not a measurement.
{"formula": "PbFeNpO6", "space_group": "P-31c", "property": "Mössbauer parameters", "of": {"nucleus": "237Np"}, "method": {"name": "r²SCAN", "program": "dft", "known_error": "In our tests its isomer shifts missed 6 measured ones by 6 mm/s on average, of a range of 92."}, "notes": ["The parameters are for atoms at rest. They are calculated with harder PAW data than usual. Velocities are for the γ ray of 59.54 keV. They are calculated without the U, on the structure and in the magnetic order that r²SCAN+U gave. The coupling is eQVzz, for the ground level's tabulated quadrupole moment Q of +3886 mb (Stone, IAEA, INDC(NDS)-0833, 2021).", "The isomer shift is against NpAl₂, from the density at the nucleus by a straight line that is fitted to the measured shifts of 6 sites. So few sites, of which only one is in a metal, make the known error itself unsure. The one of Np(VI) was missed by 16 mm/s when it was left out of the fit. We haven't compared this nucleus's calculated couplings with measured ones.", "Spin–orbit coupling is left out, which can move the gradients at and beside Pb and Np. In our tests it moved some heavy elements' by next to nothing, and Bi's in Bi₂Se₃ by over half.", "The gradients are those of the magnetic state, whose order, uneven filling of the orbitals or slight distortion can give a site a gradient or an asymmetry that the structure's symmetry forbids.", "The remaining notes are on the crystal's structure and ground state.", "In our tests on oxides, the gap in r²SCAN with a U missed measured ones by 0.5 eV on average, and was about as often too wide as too narrow.", "With spin–orbit coupling a gap in r²SCAN+U is usually too narrow, so it needn't be nearer the real one than the gap without.", "r²SCAN+U can choose the wrong magnetic order, or give one to a crystal that really has none."], "caution": "The crystal's structure or ground state is in some doubt; see the notes after the results.", "values": {"sites": {"Np": {"isomer_shift_mm_per_s": -79, "quadrupole_coupling_mm_per_s": null}}}, "structure": {"cell": {"a": 5.389, "c": 10.619}, "sites": [["Pb", "2b", 0, 0, 0], ["Fe", "2c", "1/3", "2/3", 0.25], ["Np", "2d", "2/3", "1/3", 0.25], ["O", "12i", 0.002, 0.3727, 0.6471]], "relaxed_in": "r²SCAN+U (U = 2.5 eV on Fe and 1 eV on Np)", "starting_structure": "a calculated one from the Alexandria database"}, "ground_state": {"method": "r²SCAN+U", "program": "dft", "energy_above_hull_meV_per_atom": 126, "magnetic_order": "antiferromagnetic"}, "notes_on_the_results": {"notes": ["At Np the calculation gives a quadrupole coupling eQVzz of +34.41 mm/s, from Vzz = +17.6 along c and η = 0.02, with Vzz in 10²¹ V/m².", "No quadrupole coupling is given as a value, since the f shell may be partly filled, and this calculation can't be relied on for which of its orbitals are filled.", "No hyperfine field is given, since at Np it usually comes mostly from the 5f electrons' orbital moment, which needs spin–orbit coupling.", "The remaining notes are on the crystal's structure and ground state.", "The ground state's band edges weren't searched for again with spin–orbit coupling, so its gap with that may be too wide."]}, "run_times": {"this_property": ["r²SCAN single point, 2 runs (36 atoms, spin-polarised): 28 s (20 k-points) and 35 s (72 k-points) on 16 vCPUs.", "r²SCAN single point with electric field gradients (36 atoms, 72 k-points, spin-polarised, 800 eV cutoff): 6.7 min on 16 vCPUs (Intel Xeon).", "Together these used 2.1 vCPU-hours."]}}